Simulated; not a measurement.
{"title": "On bare monoclinic HfO₂(-111), one Hf atom takes 1 dmae", "sort": "removal by an acid", "process": "A model of a step in thermal atomic layer etching. Materials and reagents are varied systematically, so this pair needn't be a known or workable etch.", "surface": "bare monoclinic HfO₂(-111). The reacting atom is one of the top Hf atoms, chosen for its low coordination. It starts with 6 O as neighbours.", "notation": "Each energy is that of its equation's right side less the left, so it's negative where energy is released. What isn't in square brackets is a gas. dmae is 2-dimethylaminoethoxide.", "series": [{"series": "On oxides, a metal atom takes 1 dmae", "what_changes": "the surface", "here": "bare monoclinic HfO₂(-111)"}, {"series": "On bare monoclinic HfO₂(-111), one Hf atom takes 1 of an anionic ligand", "what_changes": "the ligand", "here": "dmae"}, {"series": "On bare monoclinic HfO₂(-111), one Hf atom takes one dmae after another", "what_changes": "their number", "here": 1}], "method": {"slab": "The slab was cut from the bulk crystal, with 3 trilayers, of which the lowest is held. Its back is bare and relaxed. For this record DFT relaxed all but the 36 held atoms of the slab's 108 (Hf₃₆O₇₂), in a periodic cell of 11.87 by 12.09 Å at 114° (1.31 nm²) that is 27.5 Å high.", "dft": "Plane-wave PAW DFT in our DFT code, with a cutoff of 570 eV (around which the plane waves fade out), the Γ point alone, Gaussian smearing of 0.02 eV and a dipole correction. Each gas is one molecule in a box, at the same cutoff. Structures were converged on r²SCAN+rVV10's own forces, to 0.03 eV/Å unless a doubt says otherwise, by our optimiser, in which a learned potential only chooses the next point. Each energy is then a single point with a search for lower electronic states, magnetic ones included. The values in HSE06-D3(BJ), rev-vdW-DF2, RPBE and ωB97M-V are such single points on r²SCAN+rVV10's structures, and not those methods' own minima or saddles. RPBE has no dispersion term, so can put a state that dispersion binds, as it does a large adsorbed molecule, far too high.", "search": "Each changed surface was searched with the potential PET-MAD-S 1.6, learned from r²SCAN without spin, with D3(BJ) added, in 480 relaxations from random starts, short hot dynamics, ligands placed anew, hops of anions and hops of protons. Only forms in which every ligand is whole and bonded to the reacting atom, and no other metal atom has moved by over 1.6 Å, were counted. Those counts include a deeper search, from new starts and with more moves of anions, for the surface with 1 dmae on its Hf atom and 1 H on its O atoms. For the surface with 1 dmae on its Hf atom and 1 H on its O atoms, DFT also relaxed a form that was found from another start, or on the matching slab of Zr. Molecules' shapes and spins were searched with the learned potential OrbMol-v2. DFT relaxed the lowest one or few of each, and its own lowest is given. A lower form may exist."}, "known_errors": ["This sort missed our check against whether acetylacetone etches oxide powders continuously, a little or not at all, which tests only an order. Over 9 cases, the energy of an atom's whole removal from one flat face in r²SCAN+rVV10 put 7 of 20 like pairs (35%) in the measured order, where the mark was 75% and chance gives 50%. So these energies alone don't tell which oxides an acid etches. No other acid was tested. Split afterwards, 4 of 6 pairs of one valence were right, but only 3 of the other 14. The likely reason is that these energies lack the entropy of the gas that is used up, and so favour a metal that takes more ligands.", "A search with twice the effort and another seed led DFT to a form of one of the changed surfaces over 0.1 eV lower in 11 of 46 repeated cases (by up to 1.33 eV). Those repeats were made without any deeper search. On halides, slabs with 1.5 to 2.1 times the atoms changed 12 cases' energies by 0.076 eV on average (2.1% of their mean size), and by at most 0.22. VASP, on the same structures and where it found the same total moments, changed 26 cases' energies by 0.035 eV on average (1.3% of their mean size), and by at most 0.18. A finer k-mesh changed 24 cases' energies by 0.007 eV on average (0.2% of their mean size), and by at most 0.08.", "With two or more ligands on the atom, one search alone can miss a far lower form. ", "Molecules and crystals passed our check of the changes between like cases, against measured or tabulated enthalpies, which include the vibrations that these energies lack. r²SCAN+rVV10's mean errors, with their shares of the enthalpies' mean size, were 0.17 eV (5%) for 19 sublimations of halides, 0.10 eV (9%) for 13 gaseous dimers and adducts, 0.31 eV (33%) for 9 gas reactions that each exchange two to four F for Cl (half of it from InF₃ alone) and 0.33 eV (35%) for 4 reactions that form gaseous acetylacetonates. In the first two groups its values mostly lie above the enthalpies. On r²SCAN+rVV10's structures the four shares were 4, 8, 50 and 52% in HSE06-D3(BJ); 11, 10, 39 and 46% in rev-vdW-DF2; 43, 42, 41 and 53% in RPBE; 4, 5, 35 and 24% in ωB97M-V.", "Energies are electronic ones, extrapolated to no smearing, with no zero-point, thermal or entropy terms and no spin–orbit coupling. They hold for this slab and coverage, and the slab's size wasn't varied for this case.", "These are differences between minima. No barrier was calculated, nor any decomposition of the ligands, and each gas is the one written molecule, though some would condense or form larger ones."], "values": [{"quantity": "energy to take up the last ligand from its acid", "definition": "[the starting surface] + Hdmae → [the surface with 1 dmae on its Hf atom and 1 H on its O atoms]", "eV": {"r²SCAN+rVV10": -3.05, "HSE06-D3(BJ)": -2.97, "rev-vdW-DF2": -2.65, "RPBE": -1.01, "ωB97M-V": -3.2}, "agreement": "The 4 methods with dispersion agree on the sign, and span 0.55 eV, or 18% of r²SCAN+rVV10's value. RPBE, without dispersion, has the same sign as r²SCAN+rVV10."}], "notes": ["With 1 dmae, 1 of the surface's own O has changed site. That state's energy includes this, on which the methods can differ much."], "states": {"about": "All of these are r²SCAN+rVV10's, unless a key names another method. An atom's number is its place in the cell, and a bonded neighbour is any atom within about 1.3 times the sum of the covalent radii. A slab's gap and edges are those of the whole thin slab at its k-points, surface states and underside included, so they aren't the material's own. The dipole is the whole cell's, and is positive where its positive end is on top. Numbers differ from state to state. Positions are those of the reacting atom, its ligands and their bonded neighbours, or of the atoms around a vacancy, with the vacuum along +z.", "each": [{"state": "the starting surface", "formula": "Hf₃₆O₇₂", "bonded_neighbours_Å": {"Hf99": "O106 1.97, O75 1.99, O96 2.11, O78 2.24, O102 2.26, O105 2.26"}, "bonds_that_tie_it_to_the_surface_Å": {"Hf99": [1.97, 1.99, 2.11, 2.24, 2.26, 2.26]}, "bader_charges_e": {"Hf99": 2.69}, "gap_eV": {"r²SCAN+rVV10": 4.56, "HSE06-D3(BJ)": 5.67}, "band_edges_from_the_vacuum_eV": {"r²SCAN+rVV10": {"highest_filled": -6.86, "lowest_empty": -2.3}, "HSE06-D3(BJ)": {"highest_filled": -7.54, "lowest_empty": -1.87}}, "dipole_e_Å": 0.0, "positions_Å": "O75 -0.26 2.71 12.28; O78 -3.05 3.57 12.62; O96 0.09 5.15 13.83; Hf99 -1.19 3.47 13.87; O102 -2.40 1.60 14.22; O105 -2.34 5.36 14.33; O106 0.33 2.60 14.77"}, {"state": "the surface with 1 dmae on its Hf atom and 1 H on its O atoms", "formula": "Hf₃₆C₄H₁₁NO₇₃", "other_starts_relaxed_by_dft_lie_higher_by_eV": [0.19, 0.25, 0.36, 0.53, 0.57], "bonded_neighbours_Å": {"Hf99": "O75 2.05, O96 2.11, O78 2.14, O105 2.17, O109 2.19, O102 2.28, N112 2.43", "H125": "O106 0.96"}, "bonds_that_tie_it_to_the_surface_Å": {"Hf99": [2.05, 2.11, 2.14, 2.17, 2.28]}, "ligands'_bonds_to_metal_atoms_Å": ["dmae: O109–Hf82 2.13, O109–Hf99 2.19, N112–Hf99 2.43"], "rise_from_its_starting_place_Å": 0.04, "bader_charges_e": {"Hf99": 2.72, "O109": -1.26, "N112": -1.08, "sum over the ligands": -0.62}, "gap_eV": {"r²SCAN+rVV10": 4.52, "HSE06-D3(BJ)": 5.58}, "band_edges_from_the_vacuum_eV": {"r²SCAN+rVV10": {"highest_filled": -5.77, "lowest_empty": -1.26}, "HSE06-D3(BJ)": {"highest_filled": -6.45, "lowest_empty": -0.88}}, "dipole_e_Å": 0.79, "positions_Å": "O75 -0.25 2.66 12.37; O78 -2.99 3.56 12.63; Hf82 1.52 1.71 13.21; O96 0.10 5.16 13.91; Hf99 -1.28 3.56 13.91; O102 -2.37 1.59 14.23; O105 -2.36 5.40 14.28; O106 2.88 6.76 15.18; O109 0.46 2.60 14.83; C110 0.56 2.28 16.20; C111 -0.83 2.34 16.81; N112 -1.53 3.55 16.32; C113 -0.92 4.76 16.91; C114 -2.94 3.50 16.74; H115 0.96 1.26 16.33; H116 1.26 2.97 16.69; H117 -1.41 1.49 16.48; H118 -0.78 2.34 17.90; H119 0.10 4.88 16.55; H120 -1.51 5.63 16.60; H121 -0.93 4.69 18.00; H122 -3.39 2.58 16.36; H123 -3.02 3.49 17.83; H124 -3.47 4.37 16.35; H125 2.45 7.50 15.60"}, {"state": "Hdmae", "formula": "C₄H₁₁NO", "bonded_neighbours_Å": {"H1": "O2 0.97"}, "bader_charges_e": {"H1": 0.57, "O2": -1.14, "N5": -1.05}}]}, "run_times": ["r²SCAN+rVV10 relaxation in our DFT code, with the learned potential PET-MAD choosing the steps, 7 runs (108 to 125 atoms): 40 to 294 s each on 16 vCPUs (AMD EPYC, AMD EPYC 9755, Intel Xeon, Intel Xeon 6975P-C).", "r²SCAN+rVV10 single point in our DFT code, with a search for lower electronic states, 7 runs (108 to 125 atoms): 88 to 461 s each on 16 vCPUs (AMD EPYC, AMD EPYC 9755, Intel Xeon, Intel Xeon 6975P-C).", "search for low forms with the learned potential PET-MAD and D3(BJ), 3 runs (111 to 125 atoms): 1,664 to 2,901 s each on 16 vCPUs (AMD EPYC, Intel Xeon).", "search for low forms with the learned potential PET-MAD and D3(BJ), 2 runs (108 to 111 atoms): 1,807 to 2,414 s each on 32 vCPUs (AMD EPYC).", "rev-vdW-DF2 single point in our DFT code, with a search for lower electronic states, 2 runs (108 to 125 atoms): 42 to 104 s each on 16 vCPUs (AMD EPYC, Intel Xeon 6975P-C).", "RPBE single point in our DFT code, with a search for lower electronic states, 2 runs (108 to 125 atoms): 43 to 114 s each on 16 vCPUs (AMD EPYC, Intel Xeon 6975P-C).", "HSE06-D3(BJ) single point in our DFT code, with a search for lower electronic states (108 atoms): 19 s on one H200.", "ωB97M-V single point in our DFT code, with a search for lower electronic states (108 atoms): 45 s on one H200.", "HSE06-D3(BJ) single point in our DFT code, with a search for lower electronic states (125 atoms): 24 s on one H100.", "ωB97M-V single point in our DFT code, with a search for lower electronic states (125 atoms): 53 s on one H100.", "search for a molecule's low forms with the learned potential OrbMol-v2 (17 atoms): 43 s on 8 vCPUs (AMD EPYC).", "r²SCAN+rVV10 relaxation of a molecule in our DFT code, with the learned potential OrbMol-v2 choosing the steps (17 atoms): 22 s on 16 vCPUs (AMD EPYC).", "r²SCAN+rVV10 single point of a molecule in our DFT code, with a search for lower electronic states (17 atoms): 51 s on 8 vCPUs (AMD EPYC).", "rev-vdW-DF2 single point of a molecule in our DFT code, with a search for lower electronic states (17 atoms): 31 s on 8 vCPUs (AMD EPYC).", "RPBE single point of a molecule in our DFT code, with a search for lower electronic states (17 atoms): 18 s on 8 vCPUs (AMD EPYC).", "HSE06-D3(BJ) single point of a molecule in our DFT code, with a search for lower electronic states (17 atoms): 17 s on one H200.", "ωB97M-V single point of a molecule in our DFT code, with a search for lower electronic states (17 atoms): 19 s on one H200."]}